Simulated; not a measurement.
{"formula": "FrUF6", "space_group": "R-3", "property": "effective masses", "method": {"name": "r²SCAN+U without spin–orbit coupling or phonons, as the bare bands' conductivity masses, averaged over each edge's carriers at 300 K", "program": "The DFT code and BoltzTraP2 26.3.1"}, "notes": ["A carrier's mass is the harmonic mean over directions.", "The distance to the next band is the least at one k-point, among the states within 0.1 eV of the edge.", "A density-of-states mass is that of one band with both spins which would hold as many carriers.", "The moments are held in their order, which a real crystal may have lost at 300 K. Another order, even of nearly the same energy, can halve or double a heavy mass.", "Values are capped at 50 mₑ. A heavier mass is only rough, and the interpolation's noise can make it far too light.", "These masses can depend strongly on the U, and with the same U two codes differed by a quarter in one of our tests. Real carriers in such a crystal may hop as small polarons, which are left out.", "In reality an actinide's 5f bands are much changed by spin–orbit coupling and by correlation, which are left out, so the figures for any edge that is made of them are only a rough guide.", "Coordinates of k are in the reciprocal axes of the conventional cell.", "The remaining notes are on the crystal's structure and ground state.", "Rough estimates, from structures that learned potentials relaxed, put some other structures of this formula higher, and DFT didn't calculate them.", "Nearly all the compounds of Fr from which the hull is built are copies of like elements' compounds, so a missing competing phase is likelier than usual.", "The ground state's moments on uranium are the spins alone, without the orbital moments that spin–orbit coupling brings. The real moments on uranium, and their order, may be quite different, or they may vanish.", "In our tests on UO₂, CeO₂ and CeF₃, the gap in r²SCAN+U was about 1 to 3 eV too narrow (against the measured gaps in Chen and Kaltsoyannis, J. Phys. Chem. C 126, 11426, 2022; Lukens et al., Chemical Science, 2023; and Itoh et al., Journal of Luminescence, 2009).", "With spin–orbit coupling a gap in r²SCAN+U is usually too narrow, so it needn't be nearer the real one than the gap without.", "r²SCAN+U can choose the wrong magnetic order, or give one to a crystal that really has none."], "caution": "Some of these results are doubtful; see the notes after them.", "structure": {"cell": {"a": 8.142, "c": 8.466}, "sites": [["Fr", "3a", 0, 0, 0], ["U", "3b", 0, 0, 0.5], ["F", "18f", 0.0446, 0.2238, 0.6468]], "relaxed_in": "r²SCAN+U (U = 1 eV on uranium)", "starting_structure": "a guess, made by putting other elements into another crystal's structure, with its cell estimated from like compounds, by learned potentials and a fit to DFT's volumes"}, "values": {"electron_mass_mₑ": "over 50", "electron_masses_by_direction_mₑ": {"in the ab plane": "over 50", "along c": "over 50"}, "electron_density_of_states_mass_mₑ": "over 50", "conduction_bottom_at": "zone-boundary point k = (0.5, 0, 0.5)", "distance_to_the_next_conduction_band_of_its_spin_eV": 0.0, "distance_to_the_conduction_bottom_of_the_other_spin_eV": 0.05, "hole_mass_mₑ": "over 50", "hole_masses_by_direction_mₑ": {"in the ab plane": "over 50", "along c": "over 50"}, "hole_density_of_states_mass_mₑ": 33, "effective_density_of_valence_states_at_300_K_per_cm3": 4.8e+21, "valence_top_at": "Γ", "distance_to_the_next_valence_band_of_its_spin_eV": 2.16, "distance_to_the_valence_top_of_the_other_spin_eV": 2.1}, "ground_state": {"method": "r²SCAN+U", "program": "dft", "energy_above_hull_meV_per_atom": 0, "magnetic_order": "ferromagnetic", "kind_of_order_is_decided_in_this_method": false}, "notes_on_the_results": {"notes": ["The conduction band comes within 0.02 eV of its bottom at Γ too.", "Electrons, whose edge lies at the zone-boundary point k = (0.5, 0, 0.5): 930 mₑ in the ab plane and 830 along c, with a harmonic mean of 900. Their band comes within 0.02 eV of that edge at Γ, where the gap counts as direct. Their density-of-states mass, that of one band with both spins which would hold as many carriers as all their valleys do, is 59 mₑ. At the edge's own wavevector, the next band of its spin lies 0.01 eV higher. Among the states within 0.1 eV of the edge, that vertical distance falls to zero. The other spin's edge lies about 0.05 eV higher.", "Holes, whose edge lies at Γ: 10000 mₑ in the ab plane and 960 along c, with a harmonic mean of 2400. Their density-of-states mass, that of one band with both spins which would hold as many carriers as all their valleys do, is 33.3 mₑ. At the edge's own wavevector, the next band of its spin lies 2.38 eV lower. Among the states within 0.1 eV of the edge, that vertical distance falls to about 2.16 eV. The other spin's edge lies about 2.10 eV lower.", "The remaining notes are on the crystal's structure and ground state.", "The magnetic order is undecided, since the lowest states are too close to rank with confidence."], "on_the_method": {"known_error": "We have no test on magnets or on bands as narrow as its electrons' and holes', whose masses depend strongly on the functional and the U, and whose real carriers often hop as small polarons."}}, "run_times": {"this_property": ["r²SCAN+U single point with band energies, 4 runs (8 atoms, 432 k-points, spin-polarised): from 20 s (bands at 40 k-points) to 41 s (bands at 320 k-points) on 16 vCPUs (Intel Xeon), summing to 2.0 min.", "BoltzTraP2, band interpolation and Boltzmann transport (8 atoms, 10 bands, 56 irreducible k-points): 8 s on 4 vCPUs (Intel Xeon).", "Together these used 33 vCPU-minutes."]}}